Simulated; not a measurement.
{"formula": "SeOF2", "space_group": "Pca2_1", "property": "effective masses", "method": {"name": "r²SCAN+rVV10 without spin–orbit coupling or phonons, as the bare bands' conductivity masses, averaged over each edge's carriers at 300 K", "program": "The DFT code and BoltzTraP2 26.3.1", "known_error": "We have no test on crystals of molecules, whose masses depend strongly on the functional, and whose real carriers often hop as small polarons."}, "notes": ["A carrier's mass is the harmonic mean over directions.", "The distance to the next band is the least at one k-point, among the states within 0.1 eV of the edge.", "The remaining notes are on the crystal's structure and ground state.", "In a crystal of molecules, the gap in r²SCAN+rVV10 was typically 35 to 45% narrower than by G₀W₀ in our tests."], "structure": {"cell": {"a": 5.488, "b": 7.387, "c": 6.062}, "sites": [["Se", "4a", 0.0385, 0.1881, 0], ["O", "4a", 0.2529, 0.088, 0.1362], ["F", "4a", 0.1251, 0.7174, 0.7205], ["F", "4a", 0.1737, 0.3956, 0.9456]], "relaxed_in": "r²SCAN+rVV10", "starting_structure": "a measured one from the Crystallography Open Database"}, "values": {"electron_mass_mₑ": 1.1, "electron_masses_by_direction_mₑ": {"along c": 0.61, "along a": 1.1, "along b": 6.1}, "electron_density_of_states_mass_mₑ": 1.4, "effective_density_of_conduction_states_at_300_K_per_cm3": 4.2e+19, "conduction_bottom_at": "Γ", "distance_to_the_next_conduction_band_eV": 0.14, "hole_mass_mₑ": 2.0, "hole_masses_by_direction_mₑ": {"along a": 1.3, "along c": 1.5, "along b": 12}, "hole_density_of_states_mass_mₑ": 2.3, "effective_density_of_valence_states_at_300_K_per_cm3": 9e+19, "valence_top_at": "Γ", "distance_to_the_next_valence_band_eV": 0.34}, "ground_state": {"method": "r²SCAN+rVV10", "program": "dft", "energy_above_hull_meV_per_atom": 0, "magnetic_order": "none"}, "notes_on_the_results": {"notes": ["The remaining notes are on the crystal's structure and ground state.", "Its volume ends 7% smaller than in the measured structure from which it began. The calculation leaves out thermal and zero-point expansion."]}, "run_times": {"this_property": ["r²SCAN+rVV10 single point with band energies, 5 runs (16 atoms, 36 k-points): from 8 s (bands at 45 k-points) to 22 s (bands at 320 k-points) on 16 vCPUs (AMD EPYC), summing to 80 s.", "BoltzTraP2, band interpolation and Boltzmann transport (16 atoms, 5 bands, 347 irreducible k-points): 4 s on 4 vCPUs (Intel Xeon).", "Together these used 22 vCPU-minutes."]}}